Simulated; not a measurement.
{"formula": "PtAuSb", "space_group": "C2/m", "property": "electric field gradients and quadrupole couplings", "method": {"name": "r²SCAN", "program": "dft", "known_error": "These runs use's own PAW data, which differ from the ground state's."}, "notes": ["The gradients are for atoms at rest. Vzz is the tensor's principal value of largest size. A coupling is the size of eQVzz/h, for the isotope's tabulated quadrupole moment Q (Stone, IAEA, INDC(NDS)-0833, 2021).", "Spin–orbit coupling is left out, which can move the gradients at and beside Pt, Au and Sb. In our tests it moved some heavy elements' by next to nothing, and Bi's in Bi₂Se₃ by over half.", "We haven't compared a gradient at Pt with measurement, so the known error doesn't cover it."], "caution": "Some of these results are doubtful; see the notes after them.", "structure": {"cell": {"a": 11.326, "b": 3.86, "c": 5.809, "beta": 108.18}, "sites": [["Pt", "4i", 0.2412, 0, 0.3074], ["Au", "4i", 0.4432, 0, 0.734], ["Sb", "4i", 0.1333, 0, 0.828]], "relaxed_in": "r²SCAN", "starting_structure": "a calculated one from the Alexandria database"}, "values": {"sites": {"Pt": {"Vzz_1e21_V_per_m2": -6.25, "asymmetry": 0.95}, "Au": {"Vzz_1e21_V_per_m2": -10.5, "asymmetry": 0.74, "Vzz_axis": "at 18° to its shortest bond (to Pt)", "isotope": "197Au", "quadrupole_coupling_size_MHz": 140, "highest_NQR_line_MHz": 75.8}, "Sb": {"Vzz_1e21_V_per_m2": -2.94, "asymmetry": 0.93, "isotope": "121Sb", "quadrupole_coupling_size_MHz": 38.6, "highest_NQR_line_MHz": 10.3}}}, "ground_state": {"method": "r²SCAN", "program": "dft", "energy_above_hull_meV_per_atom": 112, "magnetic_order": "none"}, "notes_on_the_results": {"notes": ["By Löwdin's projections in the DFT code, Au's d orbitals hold 9.70 electrons, and dxy + dx²−y² − (dxz + dyz)/2 − dz² is +0.04, with z along the axis of Vzz. These counts move charge from anions to cations, so they compare only between sites with like neighbours, and to about 0.03 electron. A positive imbalance makes Vzz more positive, but uneven p orbitals, which aren't counted, often outweigh it.", "The gradient at Pt is what is left of large parts that cancel.", "The gradient at Au is less sure than the known error says. Those of linear gold(I) were 11 to 38% too small, and those of square-planar gold(III) up to 1.9 mm/s off, most of all where the measured one is near zero.", "At Pt and Sb, a coarser mesh of k-points may change the gradient by up to a quarter, or by 0.04 × 10²¹ V/m² where it is small.", "Where the asymmetry is near 1, Vzz's sign and axis say little."]}, "run_times": {"this_property": ["r²SCAN single point with electric field gradients (6 atoms, 3,456 k-points): 37 s on 16 vCPUs (Intel Xeon).", "r²SCAN single point with electric field gradients on a coarser k-mesh as a check (6 atoms, 1,617 k-points): 2.6 min on 4 vCPUs (Intel Xeon).", "r²SCAN single point (6 atoms, 784 k-points): 35 s on 4 vCPUs (AMD EPYC).", "Together these used 23 vCPU-minutes."]}}